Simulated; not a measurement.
{"formula": "K2TiSi3O9", "space_group": "R3", "property": "relaxed structure and formation energy", "method": {"name": "r²SCAN", "program": "dft", "known_error": "On oxides and halides in our tests, it missed measured formation enthalpies by 0.07 eV per atom and volumes by 1% on average. Its competing phases and elements may have used any of our builds. Put on one zero, their energies agreed within 0.13 meV per atom in nine of ten, but about one magnetic run in fifty ended in another state."}, "notes": ["A learned potential took the relaxation's first steps, and DFT finished it. No distortion of lower symmetry was looked for, except any that an order of spins or orbitals brings, so the crystal may be unstable against one.", "The hull is built from a list of measured and predicted phases of these elements, in the same method. Most of those were relaxed by a learned potential and then loosely by DFT, which in a few left the potential's cell as it was.", "In our tests the cohesive energies of 22 transition metals missed by 0.4 eV per atom on average, and a compound carries its elements' errors in proportion.", "A label such as K1 counts that element's sites, in the structure's order.", "The formation energy is relative to bcc K, ω-Ti (lower in r²SCAN than its usual form), diamond Si and O₂ molecules.", "In a wide-gap oxide of Ti, V, Nb, Ta, Mo or W, the gap in r²SCAN is typically 0 to 15% below the measured edge of absorption, by our tests."], "values": {"formation_energy_eV_per_atom": -2.963, "energy_above_hull_meV_per_atom": 5, "cohesive_energy_eV_per_atom": 6.03, "band_gap_eV": 3.98, "gap_is_direct": false, "least_direct_gap_eV": 4.02, "density_g_per_cm3": 2.73, "volume_Å3_per_atom": 14.36, "magnetic_order": "none", "dimensions_of_bonding": 3, "is_polar": true, "nearest_neighbours_Å": {"Si–O": 1.6, "Ti–O": 1.95, "K–O": 2.73}, "neighbours": {"K1": "9 O (3 at 2.79, 3 at 2.92 and 3 at 3.32 Å) [3 more O at 3.92 Å]", "K2": "8 O at 2.73 to 3.31 Å and 1 Si at 3.29 Å [1 more O at 3.63 Å]", "Ti1 and Ti2": "6 O at 1.95 to 1.99 Å [TiO₆ octahedron]", "Si1 and Si2": "4 O at 1.60 to 1.65 Å [SiO₄ tetrahedron, angles 105 to 114°]", "O1": "2 Si at 1.64 and 1.65 Å (125° apart) and 2 K at 2.88 and 2.91 Å", "O2 and O5": "1 Si at 1.60 to 1.61 Å, 1 Ti at 1.95 to 1.99 Å (Si–O–Ti 131 to 133°) and 2 K (1 at 2.73 to 2.76 and 1 at 3.29 to 3.32 Å)", "O3": "1 Si at 1.61 Å, 1 Ti at 1.97 Å (Si–O–Ti 132°) and 2 K at 2.87 and 2.92 Å", "O4": "2 Si at 1.65 Å (123° apart) and 1 K at 2.79 Å", "O6": "1 Si at 1.60 Å, 1 Ti at 1.96 Å (Si–O–Ti 136°) and 2 K at 2.97 and 3.31 Å"}, "shortest_distances_of_other_pairs_Å": {"Si–Si": 2.9, "Ti–Si": 3.27, "K–Ti": 3.58, "K–K": 3.99}, "lowest_mixture_of_other_formulas": [{"formula": "K2TiSi2O7", "space_group": "P2_1/c", "share_of_atoms": 0.6, "formation_energy_eV_per_atom": -2.921, "structure_is_by_analogy": true}, {"formula": "K2TiSi6O15", "space_group": "P-1", "share_of_atoms": 0.4, "formation_energy_eV_per_atom": -2.991, "structure_is_from": "the Materials Project"}], "energy_above_that_mixture_meV_per_atom": -14}, "measured": ["Measured at an unlisted temperature: a = 10.012 Å and c = 14.841 Å (Lin et al., Journal of Solid State Chemistry 175, 258, 2003; COD 1534591). The relaxed volume is 0.3% larger. In the measured cell, the relaxed fractional coordinates put every atom within 0.12 Å of its measured place.", "Measured on K2TiSi3O9 (wadeite, P63/m): formation enthalpy -4395.1 kJ/mol (298 K, drop-solution calorimetry).", "Measured: volume 14.32 Å³/atom (diffraction)."], "structure": {"cell": {"a": 10.049, "c": 14.774}, "sites": [["K", "3a", 0, 0, 0], ["K", "9b", 0.0054, 0.7733, 0.5002], ["Ti", "3a", 0, 0, 0.2759], ["Ti", "3a", 0, 0, 0.758], ["Si", "9b", 0.0696, 0.3445, 0.3305], ["Si", "9b", 0.1189, 0.35, 0.8298], ["O", "9b", 0.0325, 0.3564, 0.2235], ["O", "9b", 0.045, 0.1763, 0.3516], ["O", "9b", 0.0783, 0.8943, 0.8352], ["O", "9b", 0.0885, 0.3867, 0.7255], ["O", "9b", 0.179, 0.1272, 0.1967], ["O", "9b", 0.1848, 0.092, 0.6827]], "relaxed_in": "r²SCAN", "before_relaxation": {"source": "a measured one from the Crystallography Open Database", "space_group": "R3", "cell": {"a": 10.012, "c": 14.841}, "sites": [["K", "3a", 0, 0, 0], ["K", "9b", 0.0012, 0.7725, 0.4968], ["Ti", "3a", 0, 0, 0.2712], ["Ti", "3a", 0, 0, 0.7534], ["Si", "9b", 0.0692, 0.3449, 0.3271], ["Si", "9b", 0.1206, 0.3502, 0.8264], ["O", "9b", 0.0225, 0.3511, 0.2259], ["O", "9b", 0.0448, 0.1793, 0.3446], ["O", "9b", 0.0762, 0.8908, 0.8311], ["O", "9b", 0.0873, 0.3873, 0.7263], ["O", "9b", 0.1736, 0.1192, 0.1906], ["O", "9b", 0.1869, 0.0946, 0.6778]]}}, "notes_on_the_results": {"notes": ["Through its 6 O, each Ti shares corners with 6 Si. Through its 4 O, each Si shares corners with 2 Ti and 2 Si (Si–O–Si 123 to 125°). That count leaves out K.", "The crystal lies 5 meV per atom above another structure of this formula, a measured one (COD 9007381) in space group P6_3/m. That structure has a formation energy of −2.968 eV per atom and 13.2 Å³ per atom, and is listed with 30 atoms in its primitive cell. On its own mesh of k-points, that structure's gap is 3.8 eV in r²SCAN.", "The relaxed crystal is itself among the listed phases, one from the Materials Project, and the Materials Project or the COD lists a sample in its space group.", "No moments survive from a start with parallel spins.", "The band gap is indirect, from the zone-boundary point k = (0.5, 0, 0.5) to a point near k = (0, 0, 0.29). The least direct gap lies at the zone-boundary point k = (0.5, 0, 0.5). Here k is in the reciprocal axes of the conventional cell."]}, "run_times": {"relaxation_and_ground_state": ["The learned potential PET-MAD, first guess at the structure, which DFT may not use (30 atoms): 13 s on 4 vCPUs (Intel Xeon).", "r²SCAN single point, 2 runs (30 atoms): 30 s (3×3×3 k-mesh, spin-polarised) and 64 s (108 k-points) on 4 vCPUs (Intel Xeon).", "r²SCAN relaxation (30 atoms, 3×3×3 k-mesh, 5 steps): 30 s on 4 vCPUs (Intel Xeon 6975P-C).", "r²SCAN single point with band energies, 3 runs (30 atoms, 3×3×3 k-mesh): from 23 s (bands at 15 k-points) to 69 s (bands at 51 k-points) on 4 vCPUs (Intel Xeon), summing to 2.0 min.", "Together these used 17 vCPU-minutes."]}}